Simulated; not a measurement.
{"formula": "SrAl4O7", "space_group": "C2/c", "property": "spin–orbit splittings at the band edges", "method": {"name": "r²SCAN with spin–orbit coupling", "program": "dft", "known_error": "In our tests on 11 semiconductors with no atom heavier than tellurium, r²SCAN's split-off energies were typically 5% under the measured ones (in Carrier and Wei, arXiv:cond-mat/0403409), while its gaps are usually too narrow, and its spin splittings have had only one test against measurement (Sakano et al., arXiv:1205.3005)."}, "notes": ["The bands, and so the gap, were made self-consistent with spin–orbit coupling, with no atom moved.", "The crystal has an inversion, which with time reversal keeps every level twofold, so no band's spins are split.", "The remaining notes are on the crystal's structure and ground state.", "The gap in r²SCAN is typically 20 to 30% too narrow, by our tests."], "structure": {"cell": {"a": 13.058, "b": 9.03, "c": 5.549, "beta": 106.17}, "sites": [["Sr", "4e", 0, 0.1894, 0.25], ["Al", "8f", 0.1214, 0.4402, 0.7654], ["Al", "8f", 0.1686, 0.0867, 0.7941], ["O", "4e", 0, 0.4749, 0.25], ["O", "8f", 0.119, 0.0377, 0.045], ["O", "8f", 0.1249, 0.259, 0.6704], ["O", "8f", 0.1903, 0.445, 0.097]], "relaxed_in": "r²SCAN", "starting_structure": "a measured one from the Crystallography Open Database"}, "values": {"r²SCAN_gap_without_the_coupling_eV": 4.48, "r²SCAN_gap_with_the_coupling_eV": 4.48, "valence_top_at": "Γ", "conduction_bottom_at": "Γ", "valence_spin_splitting_meV": 0, "valence_spin_splitting_coefficient_α_eV_Å": 0, "conduction_spin_splitting_meV": 0, "conduction_spin_splitting_coefficient_α_eV_Å": 0}, "measured": ["Measured on SrAl4O7 (C2/c): optical gap 5.11 eV (powder, doped with 15% Dy3+, combustion synthesis, UV absorption)."], "ground_state": {"method": "r²SCAN", "program": "dft", "energy_above_hull_meV_per_atom": 12, "magnetic_order": "none"}, "notes_on_the_results": {"notes": ["Without the coupling, neither edge is a threefold level that lies clear of the other bands, so no split-off energy is given."]}, "run_times": {"this_property": ["r²SCAN+SOC single point with band energies (24 atoms, 32 k-points, with a search for the band edges): 6.3 min on 16 vCPUs (AMD EPYC)."]}}